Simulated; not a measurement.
{"formula": "Yb2Ni12P7", "space_group": "P-6", "property": "sound speeds, the Debye temperature, and rough estimates of the thermal conductivity", "method": {"name": "Christoffel's equation for sound, starting from the crystal as relaxed in r²SCAN+rVV10", "program": "dft", "run_in": "r²SCAN+rVV10", "by_quantity": ["Debye temperature, longitudinal speed of sound, transverse speed of sound: r²SCAN+rVV10, from the elastic constants"], "in_general": "The elastic constants, from strained cells in the ground state's own method, give the speeds and the Debye temperature. Cahill's model gives the conductivity of a glass, and Slack's formula a rough one for the crystal, with no scattering calculated and the anharmonicity guessed from Poisson's ratio. In our test on 51 measured crystals, with r²SCAN's elastic constants, Slack's was typically off by a factor of 2.6, either way. The ground state's own program gives the stresses. Our own scripts fit the elastic constants to them, and apply the published formulas."}, "values": {"longitudinal_sound_speed_of_a_polycrystal_in_km/s": 5.79, "shear_sound_speed_of_a_polycrystal_in_km/s": 2.93, "Debye_mean_of_the_sound_speeds_in_km/s": 3.28, "highest_sound_speed_in_any_direction_in_km/s": 6.01, "lowest_sound_speed_in_any_direction_in_km/s": 2.75, "acoustic_impedance_of_a_polycrystal_in_MRayl": 48.5, "Debye_temperature_from_the_elastic_constants_in_K": 426, "least_lattice_thermal_conductivity_at_300_K_by_Cahill's_model_in_W/(m_K)": 1.07, "lattice_thermal_conductivity_at_300_K_by_Slack's_formula_in_W/(m_K)": null}, "structure": {"cell": {"a": 8.96, "c": 3.614}, "sites": [["Yb", "1a", 0, 0, 0], ["Yb", "1d", "1/3", "2/3", 0.5], ["Ni", "3j", 0.0984, 0.3919, 0], ["Ni", "3j", 0.3924, 0.2133, 0], ["Ni", "3k", 0.0482, 0.7636, 0.5], ["Ni", "3k", 0.5438, 0.118, 0.5], ["P", "1e", "2/3", "1/3", 0], ["P", "3j", 0.0771, 0.6284, 0], ["P", "3k", 0.2599, 0.0394, 0.5]], "relaxed_in": "r²SCAN+rVV10", "starting_structure": "a calculated one from the Materials Project"}, "notes_on_the_results": {"notes": ["Sound, from the elastic constants by the DFT code's r²SCAN+rVV10: in a polycrystal 5.79 km/s lengthwise and 2.93 in shear, from a bulk modulus of 185 GPa, a shear modulus of 71.7 GPa and a density of 8.38 g/cm³. Its acoustic impedance is 48.5 MRayl.", "The three waves' speeds in km/s are 6.01, 3.10 and 2.75 along a; 5.58, 2.75 and 2.75 along c. Over all directions they range from 2.75 to 6.01.", "Debye temperature: 426 K, from a mean speed of 3.28 km/s, which is over the single crystal's directions and weights the slowest waves most.", "Cahill's model gives 1.07 W/(m K) at 300 K for the conductivity that its lattice would have as a glass, which is roughly the least that it could have.", "In r²SCAN+rVV10 it is a metal, whose electrons carry and scatter heat, so Slack's estimate is left out."]}, "run_times": {"this_calculation": ["r²SCAN+rVV10 relaxation in a fixed cell for the elastic constants, 4 runs (21 atoms, 1,216 k-points, 5 steps): 10 to 43 min each on 16 vCPUs, summing to 1.9 h."]}}